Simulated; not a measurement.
{"formula": "Co7Ir3", "space_group": "Amm2", "property": "plasma frequency and Fermi velocity", "method": {"name": "r²SCAN", "program": "The DFT code and BoltzTraP2 26.3.1", "known_error": "In our tests on 28 metals, its plasma frequencies missed the measured ones by 13% in the median and were mostly too high, most of all in the magnets Fe and FeSn, at 1.7 and 2.6 times the measured."}, "notes": ["BoltzTraP2 interpolated the bands from 5360 irreducible k-points. The sums over the Fermi surface are at 300 K, without spin–orbit coupling. The plasma frequency is Drude's, unscreened. All electrons are taken to have one mean free path λ, which isn't calculated. Correlations that make electrons heavier are left out.", "These are the figures of the magnetic order that is given, and can change much with that order.", "The remaining notes are on the crystal's structure and ground state.", "r²SCAN puts the magnetic metals Cr, Fe and Co too low in energy beside many of their compounds, so one that has been made can seem unstable, most of all where that element is among its competing phases.", "r²SCAN can give a metal moments that are too large, or that the real one lacks, and can choose the wrong order."], "values": {"plasma_frequency_eV": 4.73, "rms_fermi_velocity_1e5_m_per_s": 3.36, "resistivity_times_mean_free_path_1e-16_ohm_m2": 8.34, "lowest_plasma_frequency_eV": 4.16, "highest_plasma_frequency_eV": 5.07, "resistivity_times_mean_free_path_along_best_axis_1e-16_ohm_m2": 7.46, "resistivity_times_mean_free_path_along_worst_axis_1e-16_ohm_m2": 10.5, "spin_polarisation_of_current_percent": -24}, "structure": {"cell": {"a": 3.653, "b": 3.636, "c": 18.2}, "sites": [["Co", "2a", 0, 0, 0], ["Co", "2a", 0, 0, 0.1902], ["Co", "2a", 0, 0, 0.3936], ["Co", "2a", 0, 0, 0.597], ["Co", "2b", 0.5, 0, 0.0984], ["Co", "2b", 0.5, 0, 0.288], ["Co", "2b", 0.5, 0, 0.6901], ["Ir", "2a", 0, 0, 0.789], ["Ir", "2b", 0.5, 0, 0.4985], ["Ir", "2b", 0.5, 0, 0.8941]], "relaxed_in": "r²SCAN", "starting_structure": "a calculated one from the Alexandria database"}, "ground_state": {"method": "r²SCAN", "program": "dft", "energy_above_hull_meV_per_atom": 53, "magnetic_order": "ferromagnetic"}, "notes_on_the_results": {"notes": ["The plasma frequency is 5.07 eV along a, 4.91 along b and 4.16 along c, with a root mean square of 4.73.", "The resistivity times λ is 7.46 × 10⁻¹⁶ Ω m² along a, 7.67 along b and 10.5 along c, with a harmonic mean of 8.34.", "The mean plasma frequency is 2.92 eV for the majority spin and 3.72 eV for the minority spin, which add in squares. In these sums the two spins have 0.22 and 0.69 states per eV and atom, with root-mean-square velocities of 4.20 and 3.04 × 10⁵ m/s. With one relaxation time, the current's spin polarisation is 24%, in favour of the minority spin."]}, "run_times": {"this_property": ["r²SCAN single point with band energies, 28 runs (10 atoms, 720 k-points, spin-polarised): from 44 s to 1.7 min (both of those: bands at 357 k-points) on 16 vCPUs (AMD EPYC), summing to 32 min.", "BoltzTraP2, band interpolation and Boltzmann transport, 4 runs (10 atoms, 27 bands): from 9 s (125 irreducible k-points) to 32 s (1,833 irreducible k-points) on 4 vCPUs (AMD EPYC), summing to 63 s.", "BoltzTraP2, band interpolation and Boltzmann transport (10 atoms, 27 bands, 5,360 irreducible k-points): 1.7 min on 32 vCPUs (Intel Xeon).", "Together these used 9.4 vCPU-hours."]}}